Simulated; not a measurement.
{"formula": "Hf2Fe3Co", "space_group": "R-3m", "property": "Bader charges", "method": {"name": "r²SCAN, with Bader's analysis of the density", "program": "our DFT code", "known_error": "In our tests on over 100 crystals, our DFT code's and VASP's mean charges of an element differed by 0.01 e in the median, and by about 0.3 e at most, in perchlorates, where our DFT code's match a calculation with all the electrons."}, "notes": ["A Bader charge is not an oxidation state: in a salt it's usually smaller, and in an alloy it also counts how the atoms share the space.", "Our own script averages the atoms' charges, and gives any maximum of the density on a bond between two like atoms of a non-metal or metalloid to those atoms.", "Electrons between the atoms, as in an electride, count as an atom's unless the density has a maximum there.", "The values leave out spin–orbit coupling.", "The remaining notes are on the crystal's structure and ground state.", "r²SCAN puts the magnetic metals Cr, Fe and Co too low in energy beside many of their compounds, so one that has been made can seem unstable, most of all where that element is among its competing phases.", "r²SCAN can give a metal moments that are too large, or that the real one lacks, and can choose the wrong order."], "structure": {"cell": {"a": 4.967, "c": 12.081}, "sites": [["Hf", "6c", 0, 0, 0.3747], ["Fe", "9d", 0.5, 0, 0.5], ["Co", "3a", 0, 0, 0]], "relaxed_in": "r²SCAN", "starting_structure": "a calculated one from the Alexandria database"}, "values": {"mean_charges_e": {"Hf": 1.33, "Fe": -0.59, "Co": -0.88}, "mean_basin_volumes_Å3": {"Hf": 14.3, "Fe": 14.2, "Co": 14.8}}, "ground_state": {"method": "r²SCAN", "program": "our DFT code", "energy_above_hull_meV_per_atom": 23, "magnetic_order": "ferromagnetic"}, "run_times": {"this_property": ["Our DFT code, r²SCAN single point with Bader charges (6 atoms, 1,024 k-points, spin-polarised): 75 s on 4 vCPUs (AMD EPYC)."]}}